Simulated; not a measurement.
{"formula": "Ca2Ir4Ga3Sn", "space_group": "P-4m2", "property": "electric field gradients and quadrupole couplings", "method": {"name": "r²SCAN", "program": "dft", "known_error": "These runs use's own PAW data, which differ from the ground state's."}, "notes": ["The gradients are for atoms at rest. Vzz is the tensor's principal value of largest size. A coupling is the size of eQVzz/h, for the isotope's tabulated quadrupole moment Q (Stone, IAEA, INDC(NDS)-0833, 2021). A site's number counts its element's sites in the structure's order.", "Spin–orbit coupling is left out, which can move the gradients at and beside Ir and Sn. In our tests it moved some heavy elements' by next to nothing, and Bi's in Bi₂Se₃ by over half."], "caution": "Some of these results are doubtful; see the notes after them.", "structure": {"cell": {"a": 4.306, "c": 10.258}, "sites": [["Ca", "2g", 0, 0.5, 0.2268], ["Ir", "1a", 0, 0, 0], ["Ir", "1b", 0.5, 0.5, 0], ["Ir", "2g", 0, 0.5, 0.6381], ["Ga", "1c", 0.5, 0.5, 0.5], ["Ga", "2g", 0, 0.5, 0.8795], ["Sn", "1d", 0, 0, 0.5]], "relaxed_in": "r²SCAN", "starting_structure": "a calculated one from the Alexandria database"}, "values": {"sites": {"Ca": {"Vzz_1e21_V_per_m2": 0.31, "asymmetry": 0.34, "isotope": "43Ca", "quadrupole_coupling_size_MHz": 0.31, "highest_NQR_line_MHz": 0.066}, "Ir1": {"Vzz_1e21_V_per_m2": 25.3, "asymmetry": 0.0, "Vzz_axis": "along c", "isotope": "191Ir", "quadrupole_coupling_size_MHz": 499, "highest_NQR_line_MHz": 250}, "Ir2": {"Vzz_1e21_V_per_m2": 25.1, "asymmetry": 0.0, "Vzz_axis": "along c", "isotope": "191Ir", "quadrupole_coupling_size_MHz": 494, "highest_NQR_line_MHz": 247}, "Ir3": {"Vzz_1e21_V_per_m2": -9.54, "asymmetry": 0.53, "Vzz_axis": "along c (towards a neighbouring Ga)", "isotope": "191Ir", "quadrupole_coupling_size_MHz": 188, "highest_NQR_line_MHz": 98.4}, "Ga1": {"Vzz_1e21_V_per_m2": -1.06, "asymmetry": 0.0, "isotope": "69Ga", "quadrupole_coupling_size_MHz": 4.39, "highest_NQR_line_MHz": 2.19}, "Ga2": {"Vzz_1e21_V_per_m2": -2.54, "asymmetry": 0.04, "isotope": "69Ga", "quadrupole_coupling_size_MHz": 10.5, "highest_NQR_line_MHz": 5.25}, "Sn": {"Vzz_1e21_V_per_m2": -4.02, "asymmetry": 0.0}}}, "ground_state": {"method": "r²SCAN", "program": "dft", "energy_above_hull_meV_per_atom": 28, "magnetic_order": "none"}, "notes_on_the_results": {"notes": ["By Löwdin's projections in the DFT code, Ir1's d orbitals hold 8.18 electrons, and dxy + dx²−y² − (dxz + dyz)/2 − dz² is −0.21, with z along the axis of Vzz; Ir2's d orbitals hold 8.18 electrons, and dxy + dx²−y² − (dxz + dyz)/2 − dz² is −0.21, with z along the axis of Vzz; Ir3's d orbitals hold 8.28 electrons, and dxy + dx²−y² − (dxz + dyz)/2 − dz² is +0.05, with z along the axis of Vzz. These counts move charge from anions to cations, so they compare only between sites with like neighbours, and to about 0.03 electron. A positive imbalance makes Vzz more positive, but uneven p orbitals, which aren't counted, often outweigh it.", "The gradient at Ir1, Ir2 and Ir3 is less sure than the known error says.", "At Ca, Ga1, Ga2 and Sn, a coarser mesh of k-points may change the gradient by up to a quarter, or by 0.04 × 10²¹ V/m² where it is small."]}, "run_times": {"this_property": ["r²SCAN single point with electric field gradients (10 atoms, 2,048 k-points): 3.5 min on 4 vCPUs (Intel Xeon).", "r²SCAN single point with electric field gradients on a coarser k-mesh as a check (10 atoms, 968 k-points): 78 s on 4 vCPUs (Intel Xeon).", "r²SCAN single point (10 atoms, 486 k-points): 51 s on 4 vCPUs (AMD EPYC).", "Together these used 23 vCPU-minutes."]}}